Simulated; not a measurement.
{"formula": "(NH4)2VO(P2O7)", "space_group": "P4bm", "property": "refractive index and optical absorption", "method": {"name": "r²SCAN+U+rVV10 by independent particles, moved to HSE06's gap, without excitons, local fields, phonons or spin–orbit coupling", "program": "dft", "known_error": "We have no test on magnets, and in our tests on 54 other crystals with direct gaps over 1.2 eV, it missed the refractive index measured below the gap by 3% on average."}, "notes": ["In a magnet one shift for all transitions is crude, and those within an ion's own shell, which colour many such crystals, are missing. Local fields would lower the index and the absorption most for light polarised perpendicular to its layers. In our tests on four layered semiconductors, that index less the one within the layers was 0.2 to 0.6 too high, so a large birefringence may be half the real one, and a small one many times too small or of the wrong sign.", "The onsets share the error of HSE06's gap. In our tests on seven magnetic oxides of Ti or V, HSE06's gap was 0.9 to 2.2 eV wider than the measured one.", "The remaining notes are on the crystal's structure and ground state.", "r²SCAN+U+rVV10 can choose the wrong magnetic order, or give one to a crystal that really has none.", "A U can give moments to a compound with one d electron that really has none, as it does the metal SrVO₃, and VO₂, whose ions really pair."], "caution": "Some of these results are doubtful; see the notes after them.", "values": {"refractive_index_at_long_wavelengths": 1.62, "electronic_permittivity": 2.63, "refractive_index_at_589_nm": 1.64, "refractive_index_at_589_nm_by_polarisation": {"across c": 1.61, "along c": 1.7}, "birefringence_at_long_wavelengths": 0.086, "birefringence_at_589_nm": 0.09, "abbe_number": 60, "onset_of_direct_absorption_at_1_per_μm_eV": 5.44, "onset_above_band_gap_eV": 1.09, "onset_of_direct_absorption_at_10_per_μm_eV": 7.2, "direct_absorption_at_589_nm_per_μm": 0, "efficiency_of_an_ideal_solar_cell_0.5_μm_thick_by_direct_absorption_percent": 0.0}, "structure": {"cell": {"a": 8.354, "c": 5.569}, "sites": [["N", "4c", 0.1687, 0.6687, 0], ["H", "4c", 0.1841, 0.6841, 0.1796], ["H", "4c", 0.2457, 0.7457, -0.0909], ["H", "8d", 0.0524, 0.6911, 0.9506], ["V", "2a", 0, 0, 0.4861], ["P", "4c", 0.3714, 0.8714, 0.4971], ["O", "2a", 0, 0, 0.7709], ["O", "2b", 0.5, 0, 0.3991], ["O", "4c", 0.3715, 0.8715, 0.7668], ["O", "8d", 0.076, 0.214, 0.3834]], "relaxed_in": "r²SCAN+U+rVV10 (U = 1 eV on V)", "starting_structure": "a calculated one from the Materials Project"}, "ground_state": {"method": "r²SCAN+U+rVV10", "program": "dft", "energy_above_hull_meV_per_atom": 14, "magnetic_order": "antiferromagnetic"}, "notes_on_the_results": {"notes": ["Every transition is moved up by 1.72 eV, which makes the least direct gap 4.35 eV, as in HSE06. That is also its band gap.", "The transition across r²SCAN+U+rVV10's least direct gap, at M, is forbidden or nearly so: its Kane energy 2|p|²/m is under 0.01 eV. No transition at that point up to 3.0 eV higher has a mean Kane energy of 1 eV.", "Direct absorption that is under 1 per μm, but can still matter in a thick piece, begins at the least direct gap of 4.35 eV.", "Some polarisation reaches 1 per μm at 5.43 eV, but from 5.55 to 6.11 eV none does, and only at 6.54 eV do they all. By axis, it is first reached at 5.43 eV across c and 6.54 eV along c. In between, the strongest absorption falls back to 0.00 per μm, at 5.90 eV.", "Up to 11 eV, the mean ε₂, smoothed, has peaks of 3.2 at 7.5 eV, 2.6 at 8.4 eV and 2.1 at 9.8 eV.", "A weaker band lies below the main absorption, and the onset at 1 per μm may be either's."]}, "run_times": {"this_property": ["HSE06 single point with band energies (42 atoms, 16 k-points, bands at 3 k-points, spin-polarised): 74 s on 16 vCPUs (AMD EPYC).", "r²SCAN+U+rVV10 single point with independent-particle optics, 2 runs (42 atoms, 175 k-points, spin-polarised): 1.7 min (1 k-point for the optics, 68 empty bands) and 17 min (108 empty bands) on 16 vCPUs (AMD EPYC).", "Together these used 5.3 vCPU-hours."]}}